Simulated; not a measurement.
{"step": "Sc(Me-amd)Cp2* → ScCp2* + Me-amd*", "abbreviations": {"Me-amd": "N,N'-dimethylacetamidinate, C4H9N2", "Cp": "cyclopentadienyl, C5H5"}, "face": "ScSi(010)", "about": "Part of a network of reactions for the thermal atomic layer deposition of ScSi on itself. The slab was cut from the crystal at rev-vdW-DF2's lattice (a = 3.975, b = 9.870, c = 3.658 Å), and is 7.6 Å thick, with its lowest 50% of atoms held and Sc and Si outermost. In rev-vdW-DF2 it had the lowest surface energy of 26 endings of 9 low-index faces that aren't polar, each in its smallest cell, at chemical potentials midway between those of the film's equilibria with its two neighbouring solids. In rev-vdW-DF2's tests of this slab with Cl, CO and an adatom, a finer k-mesh than the energies' moved an energy of adsorption by up to 0.01 eV (0.6%), a wider cell (where the site was the same) by 0.007 eV (0.3%), and more held layers by 0.02 eV (1.1%), where the percentages are of those energies' mean size. Its low work function can bring the program's warning of density in the vacuum, but 7.5 Å more vacuum moved the energies of HN(CH₃)₂, CH₃ and Br by at most 0.001 eV (0.1% of their binding).", "method": "Plane-wave PAW DFT in our DFT code. rev-vdW-DF2 made the structures and vibrations, from starts that learned potentials proposed, and r²SCAN+rVV10, optB88-vdW and RPBE are single points on those structures. optB88-vdW is close kin to rev-vdW-DF2, so their agreement shows little, and RPBE has no dispersion, so it binds large fragments too weakly. A star marks what is adsorbed. Each fragment is alone in its cell on a clean face, where a film that grows is crowded and rough. Energies are electronic, with no zero-point energy unless they say so. The slab is Sc44Si44, with its lowest 44 atoms held, in a cell of 1.60 nm² by 27.5 Å, with a dipole correction. Its k-mesh is 2×2 shifted for structures and 2×2 shifted for energies, which are extrapolated from a Gaussian smearing of 0.2 eV. Each energy had a search for lower electronic states. rev-vdW-DF2's also tested for a magnet, and the other methods have spin only where it found one. Wavenumbers are with the slab held still, so by the reduced mass the stretch of a bond to one of its atoms is too low, by up to about half where that atom is much the lighter. Reactants and products are each at their lowest found, and apart, from runs that aren't among those timed here. For a metal complex that any cycle doses, a whole silane, H2, O2, O3 and N2O, that is only among the forms in which it lands from the gas. Free molecules and solids were relaxed in rev-vdW-DF2 too, in cells and meshes of their own, and each method has one cutoff for them and the slab. Atoms count as bonded within 1.22 times the sum of their covalent radii plus 0.1 Å, and hollows of different stacking aren't told apart.", "search": "The learned potential PET-MAD began 32 scans, and refined the lowest, which it also tried at 24 other places. Another learned potential climbed from 32 copies of the lowest tops. DFT tried 2 of the lowest paths, and a lower one may exist. Moves between sites and conformers are taken to be faster than the step. One calculator jumped between all these structures, which is the likely cause of any warning on its trajectory's energy.", "known_errors": ["Against 15 barriers of small molecules on Ru, Rh, Ir and NiAl, derived from measurements (three are those of functionals that match molecular beams, one of them RPBE), the mean absolute error was 0.41 eV (46% of the mean size) in rev-vdW-DF2, 0.50 (55%) in r²SCAN+rVV10, 0.35 (39%) in optB88-vdW and 0.16 (18%) in RPBE. On average rev-vdW-DF2 put the 7 from the gas 0.56 eV (77%) too low, the 5 splittings on the surface 0.29 eV (31%) too low and the 3 recombinations 0.28 eV (22%) too high. In rev-vdW-DF2, 29 differences between them of over 0.2 eV (0.87 on average) were 58% off, and 86% had the right sign. So rev-vdW-DF2 missed our pass mark (0.2 eV and 25%, with differences under 50% off and 85% right in sign). RPBE met it. Trends between faces are barely tested. No measured case had a halogen, a precursor or a large ligand, or was on Mo or a silicide.", "In all 26 whole reactions that were checked against tabulated enthalpies (of metal halides, carbonyls and RuO₄), all four methods put the way from the gaseous precursor to the film too far uphill, by a mean 1.6 to 1.9 eV a molecule (47% to 57% of the mean size). Their spread doesn't show this error, and how it's shared among the steps is unknown.", "A random 162 steps were searched again on PET-MAD alone, about three times as hard and from another seed. In rev-vdW-DF2 its top was over 0.1 eV lower (about 14% of a typical barrier) in 24, and that much higher in 11. Only 10 of the lower ones were converged saddles that lead to the products, and those were at most 0.5 eV lower.", "As a test of the program alone, VASP made r²SCAN+rVV10 single points on the same structures for 1099 steps of smaller fragments without spin. Its barriers differed from our DFT code's by a mean 0.004 eV (0.6% of their mean size), and by at most 0.03."], "outcome": "The top is a saddle that was converged on DFT's forces, with a negative curvature along its mode. DFT relaxations from its two sides gave the structures before and after it. Those could stop at 0.05 eV/Å, so either may be a shelf and no true minimum.", "top_above_the_reactants_eV": {"rev-vdW-DF2": 0.87, "r²SCAN+rVV10": 0.84, "optB88-vdW": 0.85, "RPBE": 0.54, "range": "0.33 eV, 43% of their mean size (0.03 eV without RPBE)"}, "top_above_the_free_molecule_eV": {"rev-vdW-DF2": -1.75, "r²SCAN+rVV10": -1.84, "optB88-vdW": -1.95, "RPBE": 0.59, "range": "2.54 eV, 166% of their mean size (0.20 eV without RPBE)", "signs": "differ, but only by RPBE's"}, "reaction_energy_eV": {"rev-vdW-DF2": -0.17, "r²SCAN+rVV10": -0.22, "optB88-vdW": -0.09, "RPBE": -0.82, "range": "0.73 eV, 225% of their mean size (0.13 eV without RPBE)", "signs": "agree"}, "rates": {"about": "By transition-state theory, at kT/h over the highest in free energy of the top and the two sides, with no tunnelling, diffusion or count of equivalent paths. Where two fragments meet, a constant is per site, and is to be multiplied by both coverages. The adsorbate's atoms vibrate harmonically on a rigid slab, with imaginary modes and those under 50 cm⁻¹ raised to that, which understates the entropy of what is loosely bound.", "°C": [200, 300, 400], "forward": {"rev-vdW-DF2_zero_point_change_to_the_top_eV": -0.01, "rev-vdW-DF2_prefactor_over_the_top_at_300_°C_per_s": "5.7e+13", "log10_rate_constant_per_s": {"rev-vdW-DF2": [4.5, 6.2, 7.3], "r²SCAN+rVV10": [4.9, 6.5, 7.6], "optB88-vdW": [4.7, 6.3, 7.5], "RPBE": [8.1, 9.1, 9.8], "range": [3.6, 2.9, 2.5], "range_without_RPBE": [0.4, 0.3, 0.3]}}, "backward": {"rev-vdW-DF2_zero_point_change_to_the_top_eV": 0.06, "rev-vdW-DF2_prefactor_over_the_top_at_300_°C_per_s": "2.3e+12", "log10_rate_constant_per_s": {"rev-vdW-DF2": [0.6, 2.6, 4.1], "r²SCAN+rVV10": [0.4, 2.5, 4.0], "optB88-vdW": [1.6, 3.5, 4.8], "RPBE": [-2.8, -0.2, 1.7], "range": [4.4, 3.7, 3.1], "range_without_RPBE": [1.2, 1.0, 0.8]}}, "from_the_gas": {"about": "Of an ideal gas that is trapped at every collision, and then either leaves or takes this step, on 15 sites a nm².", "collisions_per_site_and_s_at_10_Pa": [5000.0, 4500.0, 4200.0], "log10_chance_per_collision": {"rev-vdW-DF2": [0.0, 0.0, 0.0], "r²SCAN+rVV10": [0.0, 0.0, 0.0], "optB88-vdW": [0.0, 0.0, 0.0], "RPBE": [-14.7, -13.5, -12.6], "range": [14.7, 13.5, 12.6], "range_without_RPBE": [0.0, 0.0, 0.0]}}}, "in_rev-vdW-DF2": {"apart": {"Sc(Me-amd)Cp2*": "Sc to 4 Sc and 1 Si; N to 1 Sc (×2); C to 1 Sc (×5); H to 1 Sc; C to 2 Sc", "ScCp2*": "Sc to 4 Sc and 1 Si; C to 1 Sc (×4); H to 1 Sc (×4)", "Me-amd*": "N to 1 Sc (×2)"}, "along_the_path": {"before": {"eV_against_the_top_on_the_structures_mesh": -0.26, "parting_Sc1–N12_Å": 2.4, "bonded": "Sc to 4 Sc and 1 Si; N to 1 Sc (×2); C to 1 Sc (×2); H to 1 Sc (×2)"}, "top": {"eV_against_the_top_on_the_structures_mesh": 0.0, "parting_Sc1–N12_Å": 2.65, "bonded": "Sc to 2 Sc and 1 Si; N to 1 Sc (×2); C to 1 Sc (×3); H to 1 Sc (×2)"}, "after": {"eV_against_the_top_on_the_structures_mesh": -0.22, "parting_Sc1–N12_Å": 3.6, "bonded": "Sc to 2 Sc and 1 Si; N to 1 Sc (×2); C to 1 Sc (×2); H to 1 Sc (×2)"}}, "at_the_top": {"bonds_to_the_slab_Å": {"Sc1–Si(s)": [3.01], "Sc1–Sc(s)": [3.4, 3.52], "N6–Sc(s)": [2.22], "N12–Sc(s)": [2.22], "C13–Sc(s)": [2.77], "C23–Sc(s)": [2.55], "H24–Sc(s)": [2.14], "C31–Sc(s)": [2.52], "H32–Sc(s)": [2.13]}, "own_bonds_Å": {"C2–N6": 1.46, "N6–C7": 1.33, "C7–C8": 1.51, "Sc1–N12": 2.65, "C7–N12": 1.36, "N12–C13": 1.46, "Sc1–C17": 2.57, "Sc1–C19": 2.6, "C17–C19": 1.42, "Sc1–C21": 2.56, "C19–C21": 1.4, "Sc1–C23": 2.5, "C21–C23": 1.43, "Sc1–C25": 2.55, "C17–C25": 1.41, "C23–C25": 1.43, "Sc1–C27": 2.63, "Sc1–C29": 2.54, "C27–C29": 1.42, "C29–C31": 1.43, "C31–C33": 1.43, "C27–C35": 1.43, "C33–C35": 1.39}, "bader_charge_e": -0.96, "bader_charges_e": {"Sc1": 1.51, "C2": 0.31, "N6": -1.21, "C7": 0.93, "C8": 0.01, "N12": -1.22, "C13": 0.3, "C17": -0.15, "C19": -0.11, "C21": -0.13, "C23": -0.33, "C25": -0.16, "C27": -0.18, "C29": -0.2, "C31": -0.31, "C33": -0.07, "C35": -0.06}, "work_function_eV": {"clean": 2.94, "with_it": 2.82}, "d_band_centre_of_the_bonded_atoms_when_clean_eV": 1.38, "largest_move_of_a_slab_atom_Å": 0.17, "wavenumbers_cm-1": "107i 39 47 54 81 84 93 101 114 116 129 137 148 159 171 180 194 210 225 235 248 255 262 274 278 314 332 407 502 514 577 585 590 592 603 697 732 736 768 774 786 810 814 816 819 829 866 888 895 929 941 982 989 990 1018 1032 1038 1048 1055 1064 1071 1075 1080 1097 1118 1127 1130 1137 1225 1230 1328 1332 1338 1351 1360 1373 1376 1386 1399 1406 1408 1417 1421 1429 1439 1445 1449 1479 1489 2787 2807 2810 2884 2907 2928 2929 2967 2980 3021 3060 3106 3112 3125 3133 3141 3143 3165 3174", "structure_Å": "Sc1 0.00 0.00 2.60; C2 3.91 -1.02 2.98; H3 3.75 -0.44 3.90; H4 4.53 -0.40 2.31; H5 4.52 -1.91 3.22; N6 2.67 -1.38 2.29; C7 1.81 -2.18 2.92; C8 2.15 -2.77 4.27; H9 1.25 -3.07 4.83; H10 2.73 -2.08 4.89; H11 2.77 -3.68 4.12; N12 0.68 -2.54 2.27; C13 -0.05 -3.69 2.82; H14 0.59 -4.57 2.95; H15 -0.84 -4.00 2.10; H16 -0.59 -3.49 3.76; C17 -1.52 -1.20 4.29; H18 -1.14 -2.01 4.91; C19 -1.57 0.16 4.67; H20 -1.20 0.55 5.61; C21 -2.16 0.89 3.63; H22 -2.33 1.97 3.60; C23 -2.50 -0.02 2.58; H24 -3.35 0.19 1.88; C25 -2.14 -1.33 3.02; H26 -2.32 -2.24 2.46; C27 1.62 1.20 4.29; H28 2.12 0.47 4.94; C29 1.99 1.54 2.97; H30 2.85 1.21 2.41; C31 1.11 2.59 2.54; H32 1.40 3.36 1.80; C33 0.31 2.97 3.66; H34 -0.44 3.76 3.66; C35 0.62 2.13 4.72; H36 0.17 2.14 5.71; Si(s) 0.36 -0.26 -0.38; Sc(s) 0.65 2.37 0.07; Sc(s) -2.24 0.26 0.05; Sc(s) 2.99 -0.87 0.15; Sc(s) 0.11 -2.93 0.16"}}, "notes": ["Whatever has over nine atoms other than H is in a wider cell than the rest. Each energy is taken against its own cell's clean slab."], "doubts": ["Some of these results are doubtful; see the notes after them."], "notes_on_the_results": {"doubts": ["Sc(Me-amd)Cp2* has a ring that lies on the slab, and holds its Sc by only one carbon, so it's well on the way to splitting."]}, "run_times": ["a search for a fragment's poses with the learned potential PET-MAD (124 atoms): 2,016 s on 16 vCPUs (Intel Xeon).", "a search for a step's saddles with the learned potential PET-MAD (124 atoms): 3,196 s on 16 vCPUs (Intel Xeon).", "rev-vdW-DF2 search for a saddle and its ends in our DFT code, with the learned potential PET-MAD choosing the steps (124 atoms): 1,009 s on 16 vCPUs (AMD EPYC).", "rev-vdW-DF2 relaxation of a slab in our DFT code (88 atoms): 95 s on 16 vCPUs (Intel Xeon).", "rev-vdW-DF2 single point on a slab in our DFT code, with a search for lower electronic states, 3 runs (88 to 124 atoms): 34 to 467 s each on 16 vCPUs (AMD EPYC, Intel Xeon).", "r²SCAN+rVV10 single point on a slab in our DFT code, with a search for lower electronic states, 2 runs (88 to 124 atoms): 173 to 322 s each on 16 vCPUs (Intel Xeon).", "optB88-vdW single point on a slab in our DFT code, with a search for lower electronic states, 2 runs (88 to 124 atoms): 49 to 110 s each on 16 vCPUs (AMD EPYC, Intel Xeon).", "RPBE single point on a slab in our DFT code, with a search for lower electronic states, 2 runs (88 to 124 atoms): 48 to 72 s each on 16 vCPUs (Intel Xeon).", "searches for saddles and their ends with a learned potential, and not DFT (124 atoms): 17 s on one shared H100.", "rev-vdW-DF2 force constants of an adsorbate by finite differences in our DFT code, 6 runs (124 atoms): 893 to 1,803 s each on 16 vCPUs (AMD EPYC, Intel Xeon)."]}